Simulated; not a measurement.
{"material": "amorphous Si₇₄Al₂₆ oxynitride with 8% N", "nominal_atomic_percent": {"Al": 9.29, "N": 5.14, "O": 59.12, "Si": 26.45}, "how_its_cells_were_made": "The learned potential PET-MAD-S 1.6 cooled 6 melts of about 98 atoms (starting temperature 4000 to 4400 K) at 87 to 97 K/ps, with its pressure corrected to DFT's, to 45% of their starting temperature, and then to 300 K in a few ps. VASP, in r²SCAN+rVV10 without spin, then relaxed each glass's atoms and volume at 0 K. Springs kept the hot anions from pairing. So fast a quench leaves more disorder than a real glass has, and the composition may really crystallise or unmix.", "cell": "Number 1 of 6. One cell's values scatter about the glass's.", "atoms_in_the_cell": {"Al": 9, "N": 5, "O": 58, "Si": 26}, "structure": {"method": "A learned potential's quench, last relaxed in r²SCAN+rVV10 by our DFT code.", "cubic_cell_side_angstrom": 11.127, "positions_angstrom": {"Al": [[8.37, 6.72, 0.07], [4.78, 8.57, 2.84], [1.87, 4.85, 2.84], [5.9, 3.21, 3.93], [9.95, 1.55, 6.6], [0.8, 9.91, 2.42], [1.15, 10.92, 4.94], [6.35, 0.57, 0.04], [7.6, 10.04, 9.35]], "N": [[10.92, 10.17, 0.91], [6.65, 7.34, 10.78], [9.08, 5.79, 9.77], [0.25, 1.65, 1.61], [1.9, 2.97, 3.46]], "O": [[9.66, 5.35, 5.07], [2.5, 10.29, 8.49], [5.39, 1.98, 0.08], [4.9, 7.12, 3.63], [9.12, 9.47, 9.94], [9.64, 3.23, 6.67], [9.04, 0.57, 5.52], [0.58, 1.37, 5.61], [10.26, 7.48, 3.74], [8.82, 1.05, 2.92], [2.75, 5.72, 4.02], [10.4, 2.72, 3.93], [6.26, 0.24, 1.81], [2.42, 5.18, 1.2], [1.74, 0.21, 3.22], [9.69, 1.27, 10.83], [6.45, 8.9, 2.01], [2.09, 8.79, 2.05], [8.66, 5.62, 2.68], [8.78, 7.41, 7.73], [9.32, 7.89, 0.89], [5.27, 7.18, 8.44], [6.68, 3.71, 2.46], [4.87, 1.77, 3.63], [6.89, 10.99, 3.96], [6.08, 9.96, 10.58], [0.75, 4.04, 5.71], [11.08, 9.85, 4.06], [3.38, 3.62, 10.48], [1.96, 5.65, 9.64], [4.29, 6.5, 6.08], [4.34, 6.01, 10.62], [7.22, 2.39, 4.76], [9.19, 3.27, 1.62], [7.71, 4.96, 0.43], [8.33, 3.09, 9.54], [10.64, 5.55, 7.5], [9.63, 1.04, 8.22], [2.93, 10.32, 0.02], [0.99, 0.64, 10.16], [6.47, 4.99, 9.32], [8.24, 10.37, 0.94], [3.49, 1.22, 9.72], [11.09, 7.43, 9.17], [4.36, 8.43, 0.99], [1.91, 9.85, 6.02], [4.26, 9.0, 6.89], [9.06, 8.89, 5.7], [2.18, 7.8, 7.9], [7.43, 9.7, 7.71], [4.46, 10.18, 3.38], [7.47, 0.68, 9.75], [8.67, 9.43, 3.21], [5.09, 4.56, 4.56], [0.17, 5.23, 2.9], [2.11, 7.97, 10.57], [6.6, 7.81, 6.21], [2.96, 1.72, 1.2]], "Si": [[7.94, 4.59, 9.91], [9.72, 8.88, 4.26], [10.02, 5.88, 3.57], [9.98, 2.17, 2.47], [5.66, 6.34, 9.76], [5.38, 0.35, 3.25], [5.12, 7.6, 6.88], [2.69, 9.22, 7.28], [5.94, 8.62, 0.41], [7.96, 8.47, 6.83], [7.53, 10.22, 2.4], [9.89, 6.55, 8.52], [8.01, 4.33, 1.93], [8.05, 1.1, 4.41], [8.86, 1.57, 9.5], [4.25, 5.92, 4.54], [2.97, 5.14, 10.83], [2.76, 8.83, 0.6], [11.06, 0.63, 0.26], [1.83, 1.71, 2.36], [3.83, 2.18, 10.99], [2.44, 0.02, 9.82], [10.41, 4.56, 6.26], [9.5, 9.4, 0.38], [0.74, 2.82, 4.67], [1.55, 7.18, 9.26]]}}, "density": {"method": "The volume that VASP's r²SCAN+rVV10 gave after the learned potential's quench.", "known_error": "It was 4% from the measured density (root mean square) in 45 oxide glasses and dense films.", "g_per_cm3": 2.38}, "thermal_conductivity": {"method": "Calculated by the harmonic theory of Allen and Feldman, in r²SCAN+rVV10 without spin, by our plane-wave PAW DFT code. That relaxed the cell's atoms again at its volume, to 0.003 eV/Å, and found its force constants by perturbation theory, at 500 eV and Γ. They were interpolated to 4×4×4 wavevectors, with the long-ranged forces of the Born charges. A mode's diffusivity sums its couplings to the others by the heat flux, and we gave that sum's delta function a Gaussian's standard deviation of 1.6 meV, which is four spacings of the lower half of the modes. The modes have Bose–Einstein statistics, and the structure is frozen at every temperature. Anharmonicity, the long free paths of sound waves, any electrons' heat and a film's interfaces are left out.", "known_error": "It usually reads low, and it failed its check on films. For about 55 bulk oxide glasses at room temperature, it gave a median 0.8 of the measured value, and 0.65 to 1.1 for eight in ten. About a quarter of those were measured as diffusivities, which we multiplied by our own heat capacities. For 19 oxide and nitride films the median was 0.8 too, but that range was 0.5 to 1.6, and it predicted the changes between one laboratory's films no better than assuming none. In–Zn and In–Ga–Zn oxides read 0.45 to 0.75, and no oxide of Hf or Zr could be checked. Other temperatures are nearly unchecked, and the cold values can be much lower still, as Si₃N₄'s was at 100 K.", "at_300_k_w_per_m_k": 0.968, "along_x_y_and_z_at_300_k_w_per_m_k": [0.906, 1.06, 0.941], "by_temperature_w_per_m_k": {"100 K": 0.456, "150 K": 0.653, "200 K": 0.792, "250 K": 0.893, "300 K": 0.968, "400 K": 1.07, "500 K": 1.14, "600 K": 1.18}}, "dielectric_response": {"method": "Perturbation theory in r²SCAN+rVV10 by our DFT code, on a shifted 2×2×2 mesh, with the ions' part from the harmonic modes at Γ. One soft mode can dominate that part in a cell.", "known_error": "These weren't themselves checked against measurements. In 356 oxide cells both constants were a median 2% above those of a method in VASP, whose static constant erred by about 25% against measured oxides. That one was 1.6 to 1.8 times too high for five of nine films with much La or Zr, and only 0.4 to 0.6 of the four highest measured constants, those of Nb₂O₅, SrTa₂O₆, LaLuO₃ and a bismuth borate.", "electronic_dielectric_constant": 2.33, "static_dielectric_constant": 4.84, "mean_born_charges_e": {"Al": 2.66, "N": -1.95, "O": -1.67, "Si": 3.18}}, "run_times": ["r²SCAN+rVV10 relaxation, perturbation theory with a field and Allen–Feldman sums in our DFT code (98 atoms): 432 s on 16 vCPUs (AMD EPYC)."]}